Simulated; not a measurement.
{"formula": "RbCdBrCl2", "space_group": "P4/mmm", "property": "spin–orbit splittings at the band edges", "method": {"name": "r²SCAN with spin–orbit coupling", "program": "dft", "known_error": "In our tests on 11 semiconductors with no atom heavier than tellurium, r²SCAN's split-off energies were typically 5% under the measured ones (in Carrier and Wei, arXiv:cond-mat/0403409), while its gaps are usually too narrow, and its spin splittings have had only one test against measurement (Sakano et al., arXiv:1205.3005)."}, "notes": ["The bands, and so the gap, were made self-consistent with spin–orbit coupling, with no atom moved.", "The crystal has an inversion, which with time reversal keeps every level twofold, so no band's spins are split.", "The remaining notes are on the crystal's structure and ground state.", "The gap of a halide in r²SCAN+rVV10 is typically 25 to 35% too narrow, by our tests."], "values": {"r²SCAN_gap_without_the_coupling_eV": 2.11, "r²SCAN_gap_with_the_coupling_eV": 2.07, "valence_top_at": "A", "conduction_bottom_at": "Γ", "valence_spin_splitting_meV": 0, "valence_spin_splitting_coefficient_α_eV_Å": 0, "conduction_spin_splitting_meV": 0, "conduction_spin_splitting_coefficient_α_eV_Å": 0}, "structure": {"cell": {"a": 5.182, "c": 5.461}, "sites": [["Rb", "1a", 0, 0, 0], ["Cd", "1d", 0.5, 0.5, 0.5], ["Br", "1c", 0.5, 0.5, 0], ["Cl", "2e", 0, 0.5, 0.5]], "relaxed_in": "r²SCAN+rVV10", "starting_structure": "a calculated one from the Alexandria database"}, "ground_state": {"method": "r²SCAN+rVV10", "program": "dft", "energy_above_hull_meV_per_atom": 36, "magnetic_order": "none"}, "notes_on_the_results": {"notes": ["Without the coupling, neither edge is a threefold level that lies clear of the other bands, so no split-off energy is given."]}, "run_times": {"this_property": ["r²SCAN single point, 2 runs (5 atoms): 5 s (5×5×5 k-mesh) and 5 s (250 k-points) on 4 vCPUs (Intel Xeon).", "r²SCAN single point with band energies, 2 runs (5 atoms, 5×5×5 k-mesh): 5 s (bands at 13 k-points) and 10 s (bands at 58 k-points) on 4 vCPUs.", "r²SCAN+SOC single point with band energies (5 atoms, 5×5×5 k-mesh, with a search for the band edges over many further k-points): 6 s on 16 vCPUs (Intel Xeon).", "Together these used 3.3 vCPU-minutes."]}}